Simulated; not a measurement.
{"formula": "ScZr5Al2", "space_group": "Pbam", "property": "relaxed structure and formation energy", "method": {"name": "r²SCAN", "program": "dft", "known_error": "On alloys and other crystals with few anions or none in our tests, it missed measured formation enthalpies by 0.05 eV per atom and volumes by 1.5% on average. Its competing phases and elements may have used any of our builds. Put on one zero, their energies agreed within 0.13 meV per atom in nine of ten, but about one magnetic run in fifty ended in another state."}, "notes": ["A learned potential took the relaxation's first steps, and DFT finished it. No distortion of lower symmetry was looked for, except any that an order of spins or orbitals brings, so the crystal may be unstable against one.", "The hull is built from a list of measured and predicted phases of these elements, in the same method. Most of those were relaxed by a learned potential and then loosely by DFT, which in a few left the potential's cell as it was.", "In our tests the cohesive energies of 22 transition metals missed by 0.4 eV per atom on average, and a compound carries its elements' errors in proportion.", "The states at the Fermi level are averaged over about 0.1 eV.", "A label such as Zr1 counts that element's sites, in the structure's order.", "The formation energy is relative to hcp Sc (ferromagnetic in r²SCAN, unlike the real metal; the moments lower that metal by about 40 meV per Sc atom), ω-Zr (lower in r²SCAN than its usual form) and fcc Al.", "Our list of phases has no other structure of this formula, so none was compared."], "structure": {"cell": {"a": 6.195, "b": 12.353, "c": 4.382}, "sites": [["Sc", "2a", 0, 0, 0], ["Zr", "2c", 0, 0.5, 0], ["Zr", "4g", 0.0036, 0.2501, 0], ["Zr", "4h", 0.2457, 0.6274, 0.5], ["Al", "4h", 0.2513, 0.3756, 0.5]], "relaxed_in": "r²SCAN", "before_relaxation": {"source": "a calculated one from the Alexandria database", "space_group": "Pbam", "cell": {"a": 6.195, "b": 12.361, "c": 4.391}, "sites": [["Sc", "2a", 0, 0, 0], ["Zr", "2c", 0, 0.5, 0], ["Zr", "4g", 0.0013, 0.2498, 0], ["Zr", "4h", 0.2475, 0.6267, 0.5], ["Al", "4h", 0.25, 0.3753, 0.5]]}}, "values": {"formation_energy_eV_per_atom": -0.295, "energy_above_hull_meV_per_atom": 12, "cohesive_energy_eV_per_atom": 5.25, "band_gap_eV": 0.0, "states_at_fermi_level_per_eV_per_atom": 0.86, "unenhanced_sommerfeld_coefficient_mJ_per_K2_per_mol_of_atoms": 2.03, "density_g_per_cm3": 5.5, "volume_Å3_per_atom": 20.96, "magnetic_order": "none", "dimensions_of_bonding": 3, "is_polar": false, "nearest_neighbours_Å": {"Zr–Al": 3.07, "Zr–Zr": 3.08, "Sc–Al": 3.09}, "neighbours": {"Sc": "4 Al at 3.09 Å and 8 Zr (2 at 3.09, 2 at 3.10 and 4 at 3.12 Å) [cuboctahedron]", "Zr1": "6 Zr (2 at 3.09 and 4 at 3.10 Å), 4 Al at 3.10 Å and 2 Sc at 3.10 Å [cuboctahedron]", "Zr2": "7 Zr (4 at 3.08, 1 at 3.09 and 2 at 3.10 Å), 1 Sc at 3.09 Å and 4 Al (2 at 3.09 and 2 at 3.11 Å) [cuboctahedron]", "Zr3": "4 Al at 3.07 to 3.12 Å, 6 Zr (4 at 3.08 and 2 at 3.10 Å) and 2 Sc at 3.12 Å [cuboctahedron]", "Al": "10 Zr at 3.07 to 3.12 Å and 2 Sc at 3.09 Å [cuboctahedron]"}, "lowest_mixture_of_other_formulas": [{"formula": "Zr3Al", "space_group": "Pm-3m", "share_of_atoms": 0.833, "formation_energy_eV_per_atom": -0.309, "structure_is_from": "the Materials Project"}, {"formula": "Sc3Al", "space_group": "P6_3/mmc", "share_of_atoms": 0.167, "formation_energy_eV_per_atom": -0.295, "structure_is_from": "the Materials Project"}], "energy_above_that_mixture_meV_per_atom": 12}, "notes_on_the_results": {"notes": ["The relaxed crystal is itself among the listed phases, one from Alexandria.", "No lower state came from starting with parallel or opposed spins."]}, "run_times": {"relaxation_and_ground_state": ["The learned potential PET-MAD, first guess at the structure, which DFT may not use (16 atoms): 10 s on 4 vCPUs (AMD EPYC).", "r²SCAN single point, 3 runs (16 atoms): from 18 s (96 k-points, light settings) to 24 s (30 k-points, spin-polarised) on 4 vCPUs (AMD EPYC), summing to 60 s.", "r²SCAN single point, 10 runs: from 11 s (16 atoms, 96 k-points, spin-polarised, light settings) to 41 s (32 atoms, 48 k-points, spin-polarised, light settings) on 16 vCPUs (AMD EPYC), summing to 3.0 min.", "r²SCAN relaxation (16 atoms, 120 k-points, 5 steps): 10 s on 16 vCPUs (AMD EPYC).", "r²SCAN single point with band energies (16 atoms, 140 k-points, bands at 147 k-points): 17 s on 16 vCPUs (AMD EPYC).", "Together these used 59 vCPU-minutes."]}}